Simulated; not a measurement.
{"material": "amorphous SiO₂/largely crystalline HfO₂ with an oxide layer of 75% Sr and 25% Ba", "family": "dipole layers between amorphous silica and largely crystalline hafnia", "design": {"dopant": "Ba", "codopant": "Sr", "share": 75}, "added_cations_1e14_per_cm2": {"Ba": 1.81, "Sr": 5.44}, "method": "Learned potentials made this structure. NEP89 quenched the two films, and PET-MAD relaxed them, and then, with every mass set to 25 u, melted the middle of the stack at 5000 K, held it at 3200 K for 4.5 ps, cooled it to 1400 K in 9 ps and then to 100 K, and relaxed it. r²SCAN at 500 eV (PAW, Γ point, dipole correction) then relaxed it for up to 12 steps, towards 0.12 eV/Å. Atoms tagged 0 stayed where the potentials put them, and those tagged 2 moved as one body. The undoped stacks' and crystalline oxides' values were calculated beforehand in the DFT code, with the same PAW files. A threshold shift is the vacuum step of a blank, which is the same stack with a layer of HfO₂, less this stack's.", "check_against_measurements": "This method missed its check: for six elements, differences between mean shifts were 0.32 V off, where 0.25 was allowed and predicting no change gives 0.44. That supports a large change's direction, and not its size. The other quantities are unchecked. No measured shift was compared for Ba. Measured with Sr alone, in other stacks: the most negative of five caps of unknown dose (Kirsch et al., Applied Physics Letters, 2008), whose shifts were 0.25 to 0.6 V in size (Sivasubramani et al., VLSI Symposium 2007).", "limits": "There is no silicon channel, gate metal or fixed charge, and the layer was put at the interface by hand. The potentials have no explicit long-range electrostatics. PET-MAD's energies favour large dipoles more than r²SCAN's do, so it probably exaggerates differences between layers. The slab's free faces can set its gap. The melt's height is fixed by an assumed volume for each oxide, which the added thickness mostly repeats.", "note": "This is one small glass. Its step scatters from glass to glass by 0.6 to 1.2 V, depending on the layer, so only the mean of many is a prediction. A state's shares are as the DFT code divides it among the atoms, and another division would give other shares.", "zero_of_the_shifts": "The blank only adds HfO₂ to HfO₂, which should shift nothing, yet its vacuum step lies 0.26 ± 0.05 V from that of the stack with no layer, for an unknown cause. So the zero of these shifts is unsure by about that much, and those from the blank were mostly more negative than the measured ones.", "threshold_shift_of_all_cells_V": {"mean": -1.08, "standard_error": 0.088, "cells": 127, "mean_from_the_stack_with_no_layer": -0.823}, "r2SCAN": {"vacuum_step_hafnia_less_silica_eV": -0.217, "slab_gap_eV": 3.184, "highest_filled_state_shares": {"Si": 0.0, "O": 0.93, "Hf": 0.0, "Ba": 0.03, "Sr": 0.03}, "lowest_empty_state_shares": {"Si": 0.13, "O": 0.65, "Hf": 0.03, "Ba": 0.05, "Sr": 0.14}, "threshold_shift_V": -1.715, "largest_force_left_eV_per_angstrom": 0.342, "dopants": {"Ba": {"effective_coordination_number": 4.0, "oxygen_bond_angstrom": 2.606, "share_of_its_oxygens_on_Si": 0.25, "share_of_its_oxygens_on_Hf": 0.62}, "Sr": {"effective_coordination_number": 5.0, "oxygen_bond_angstrom": 2.51, "share_of_its_oxygens_on_Si": 0.58, "share_of_its_oxygens_on_Hf": 0.38}}, "Si_O_Si_bridges": 44, "oxygens_on_one_Si": 8, "O_O_bonds": 0}, "structure_from_the_learned_potentials": {"cell_angstrom": [10.5, 10.5, 29.0], "elements": "Si O O O O Si Si O O O Si O Si O O Si Si O Si Si O O O O O O O Si O O Si O O O O O O O Si O Si Si O O Si O Si O O O O Si O O O O Si O O O Si O O Si O O Si O O Si Si Si O Hf Hf O O O O O O O O Hf O Hf O O O O O Hf O Hf O Hf O O O O O Hf Hf O O Hf Hf O O O O O Hf Hf O O O O Hf Hf O O O O Hf Hf O O O O Hf Hf O O Hf Hf O Hf Hf O O O Hf O O O Ba Sr Sr O O O O Sr Sr Sr Ba O Sr O", "tags": "0000010110110111001010101011001011000011011001010110110111100001101001002212221211111122212121211221211122121112221111221221121112222221122122111111111111111111", "positions_angstrom": [[2.89, 8.423, 5.782], [7.888, 6.806, 6.13], [8.286, 2.009, 7.109], [9.665, 8.575, 5.634], [4.387, 8.602, 5.207], [10.344, 2.166, 12.801], [6.776, 9.222, 8.664], [4.216, 3.451, 9.711], [0.469, 3.688, 12.609], [8.072, 8.752, 7.8], [0.741, 7.078, 13.551], [10.464, 5.648, 10.632], [1.938, 3.24, 6.849], [7.176, 10.415, 9.64], [8.176, 0.301, 14.802], [8.901, 5.538, 10.028], [1.843, 8.073, 8.323], [3.144, 2.26, 6.37], [6.514, 7.174, 10.859], [1.388, 6.0, 6.324], [6.252, 2.125, 10.543], [4.971, 0.527, 5.617], [0.723, 8.298, 12.392], [1.742, 9.541, 5.425], [8.257, 4.243, 10.594], [8.966, 5.626, 8.319], [8.108, 6.906, 10.64], [7.671, 1.284, 13.656], [0.643, 9.047, 7.782], [0.4, 2.81, 6.545], [0.548, 1.049, 10.092], [2.182, 4.626, 6.086], [3.242, 8.885, 11.877], [8.821, 2.46, 13.368], [7.006, 9.18, 5.372], [5.868, 2.868, 6.061], [1.496, 6.551, 7.856], [10.315, 5.756, 6.026], [1.739, 8.836, 11.264], [6.06, 8.004, 9.495], [8.16, 8.385, 6.206], [6.6, 0.596, 11.003], [9.9, 6.323, 13.966], [10.125, 0.452, 6.154], [8.85, 5.644, 6.695], [2.052, 1.749, 10.236], [0.329, 9.528, 6.244], [2.104, 7.888, 9.9], [4.987, 1.571, 8.121], [10.125, 1.649, 11.234], [1.696, 5.981, 12.696], [9.874, 1.693, 7.126], [0.997, 10.031, 10.458], [5.128, 0.03, 11.361], [2.157, 7.042, 5.347], [5.916, 8.134, 12.075], [4.779, 9.311, 12.373], [2.252, 4.414, 10.824], [1.586, 7.47, 14.866], [5.635, 9.435, 7.537], [4.702, 1.822, 6.528], [6.578, 3.609, 8.423], [3.113, 8.473, 7.399], [0.938, 4.93, 11.709], [0.744, 1.222, 13.695], [1.97, 3.516, 8.434], [2.608, 3.184, 9.856], [10.328, 1.296, 8.611], [8.047, 4.34, 6.231], [5.551, 2.652, 9.205], [7.188, 3.207, 6.953], [5.518, 9.542, 5.924], [3.518, 2.228, 21.965], [0.018, 0.758, 23.359], [1.801, 7.56, 18.569], [7.014, 2.227, 21.97], [5.263, 4.715, 23.735], [5.269, 7.156, 23.786], [5.257, 8.843, 20.148], [5.27, 9.964, 23.732], [10.337, 3.77, 18.047], [3.484, 8.844, 18.166], [8.817, 8.928, 20.007], [3.569, 10.108, 19.705], [4.746, 1.381, 16.694], [10.495, 5.071, 19.666], [0.015, 4.755, 21.778], [0.012, 7.479, 21.973], [0.023, 10.006, 21.774], [1.799, 2.979, 16.233], [1.771, 9.962, 23.729], [5.241, 7.526, 18.229], [3.515, 4.756, 21.78], [3.527, 4.895, 19.623], [0.016, 2.23, 21.972], [7.019, 5.028, 19.621], [1.764, 8.892, 20.168], [3.516, 7.476, 21.976], [8.764, 4.715, 23.734], [8.723, 8.133, 16.373], [7.02, 7.475, 21.967], [1.577, 2.551, 18.108], [8.751, 7.694, 18.263], [1.76, 6.159, 20.009], [1.77, 1.903, 23.782], [3.519, 0.757, 23.357], [5.395, 2.344, 18.247], [8.762, 7.159, 23.793], [6.895, 8.913, 18.224], [7.19, 1.097, 18.062], [8.831, 0.919, 19.983], [3.522, 10.001, 21.775], [7.016, 6.009, 23.362], [8.764, 3.345, 22.261], [5.333, 3.604, 20.121], [5.232, 6.071, 19.736], [0.142, 6.421, 17.992], [8.76, 3.611, 20.138], [7.015, 0.76, 23.361], [8.766, 8.595, 22.258], [5.163, 0.86, 19.611], [1.764, 4.711, 23.734], [8.77, 9.968, 23.726], [8.795, 6.141, 19.841], [8.748, 2.34, 18.554], [1.766, 8.592, 22.258], [3.339, 6.273, 18.013], [1.99, 0.831, 19.27], [10.364, 1.195, 17.937], [5.264, 1.908, 23.788], [5.265, 3.347, 22.26], [5.269, 8.593, 22.259], [1.76, 7.154, 23.788], [7.017, 10.005, 21.777], [0.011, 6.007, 23.364], [7.036, 10.248, 19.668], [1.654, 3.615, 20.01], [1.767, 3.345, 22.258], [3.513, 6.007, 23.365], [5.387, 7.622, 16.284], [8.764, 1.908, 23.787], [7.017, 4.753, 21.779], [0.081, 10.306, 19.573], [7.074, 3.638, 18.069], [5.66, 5.831, 10.905], [0.209, 8.968, 18.101], [7.433, 6.024, 15.428], [4.056, 7.052, 14.434], [0.635, 5.101, 15.906], [3.562, 3.37, 18.275], [7.096, 6.382, 18.045], [6.253, 2.002, 13.81], [4.71, 9.587, 13.925], [3.886, 6.045, 9.575], [10.222, 9.876, 15.624], [6.691, 4.042, 12.387], [3.569, 1.917, 14.583], [5.604, 5.347, 14.06], [6.259, 9.975, 15.999], [7.639, 0.46, 12.188]]}, "structure_after_r2SCAN": {"cell_angstrom": [10.5, 10.5, 29.0], "elements": "Si O O O O Si Si O O O Si O Si O O Si Si O Si Si O O O O O O O Si O O Si O O O O O O O Si O Si Si O O Si O Si O O O O Si O O O O Si O O O Si O O Si O O Si O O Si Si Si O Hf Hf O O O O O O O O Hf O Hf O O O O O Hf O Hf O Hf O O O O O Hf Hf O O Hf Hf O O O O O Hf Hf O O O O Hf Hf O O O O Hf Hf O O O O Hf Hf O O Hf Hf O Hf Hf O O O Hf O O O Ba Sr Sr O O O O Sr Sr Sr Ba O Sr O", "tags": "0000010110110111001010101011001011000011011001010110110111100001101001002212221211111122212121211221211122121112221111221221121112222221122122111111111111111111", "positions_angstrom": [[2.89, 8.423, 5.782], [7.888, 6.806, 6.13], [8.286, 2.009, 7.109], [9.665, 8.575, 5.634], [4.387, 8.602, 5.207], [10.485, 2.268, 12.808], [6.776, 9.222, 8.664], [4.227, 3.508, 9.731], [0.483, 3.85, 12.834], [8.072, 8.752, 7.8], [0.882, 7.167, 13.356], [10.521, 5.587, 10.541], [1.938, 3.24, 6.849], [7.155, 10.477, 9.56], [8.343, 0.098, 14.596], [8.944, 5.511, 9.995], [1.843, 8.073, 8.323], [3.144, 2.26, 6.37], [6.631, 7.14, 10.836], [1.388, 6.0, 6.324], [6.202, 2.127, 10.557], [4.971, 0.527, 5.617], [0.851, 8.516, 12.414], [1.742, 9.541, 5.425], [8.315, 4.227, 10.61], [8.966, 5.626, 8.319], [8.227, 6.902, 10.626], [7.88, 1.169, 13.521], [0.643, 9.047, 7.782], [0.4, 2.81, 6.545], [0.64, 1.121, 10.04], [2.182, 4.626, 6.086], [3.374, 8.816, 11.673], [8.936, 2.433, 13.346], [7.006, 9.18, 5.372], [5.868, 2.868, 6.061], [1.496, 6.551, 7.856], [10.315, 5.756, 6.026], [1.812, 8.952, 11.203], [6.134, 8.019, 9.539], [8.16, 8.385, 6.206], [6.661, 0.61, 10.967], [10.014, 6.39, 13.546], [10.125, 0.452, 6.154], [8.85, 5.644, 6.695], [2.224, 1.63, 10.039], [0.329, 9.528, 6.244], [2.012, 7.928, 9.9], [4.987, 1.571, 8.121], [10.383, 1.931, 11.183], [1.82, 6.122, 12.397], [9.874, 1.693, 7.126], [0.971, 10.1, 10.461], [5.278, -0.028, 11.477], [2.157, 7.042, 5.347], [6.038, 8.059, 12.098], [4.853, 9.202, 12.397], [2.171, 4.19, 10.935], [1.671, 7.435, 14.725], [5.635, 9.435, 7.537], [4.702, 1.822, 6.528], [6.578, 3.609, 8.423], [3.113, 8.473, 7.399], [0.894, 4.931, 11.722], [0.864, 1.272, 13.648], [1.97, 3.516, 8.434], [2.646, 3.148, 9.816], [10.328, 1.296, 8.611], [8.047, 4.34, 6.231], [5.535, 2.681, 9.202], [7.188, 3.207, 6.953], [5.518, 9.542, 5.924], [3.971, 2.682, 21.696], [0.47, 1.212, 23.089], [2.251, 8.003, 18.327], [7.466, 2.682, 21.7], [5.715, 5.169, 23.465], [5.721, 7.61, 23.516], [5.752, 9.288, 19.839], [5.722, 10.419, 23.462], [10.708, 4.194, 17.872], [3.958, 9.31, 17.892], [9.278, 9.355, 19.736], [4.002, 10.59, 19.429], [4.946, 1.854, 16.588], [10.949, 5.509, 19.448], [0.467, 5.21, 21.508], [0.465, 7.933, 21.703], [0.475, 10.461, 21.504], [2.104, 3.684, 16.027], [2.223, 10.416, 23.459], [5.743, 7.977, 18.061], [3.968, 5.21, 21.51], [3.964, 5.37, 19.366], [0.468, 2.684, 21.702], [7.454, 5.43, 19.357], [2.206, 9.356, 19.884], [3.968, 7.931, 21.706], [9.216, 5.169, 23.464], [9.392, 7.97, 16.088], [7.473, 7.929, 21.697], [1.998, 3.034, 17.864], [9.189, 8.018, 18.02], [2.26, 6.619, 19.776], [2.222, 2.358, 23.512], [3.971, 1.212, 23.087], [5.813, 2.791, 18.051], [9.214, 7.614, 23.523], [7.428, 9.331, 17.871], [7.581, 1.529, 17.809], [9.254, 1.339, 19.732], [3.974, 10.456, 21.505], [7.469, 6.463, 23.092], [9.217, 3.799, 21.991], [5.777, 4.052, 19.849], [5.67, 6.524, 19.512], [0.626, 6.832, 17.846], [9.169, 4.053, 19.891], [7.467, 1.214, 23.091], [9.218, 9.049, 21.988], [5.612, 1.304, 19.402], [2.216, 5.166, 23.464], [9.222, 10.422, 23.456], [9.215, 6.573, 19.569], [9.161, 2.75, 18.325], [2.218, 9.047, 21.988], [3.798, 6.743, 17.703], [2.441, 1.289, 18.996], [10.803, 1.651, 17.708], [5.716, 2.362, 23.518], [5.717, 3.801, 21.99], [5.721, 9.047, 21.989], [2.212, 7.608, 23.518], [7.469, 10.459, 21.507], [0.464, 6.462, 23.094], [7.496, 10.654, 19.376], [2.088, 4.072, 19.74], [2.219, 3.8, 21.988], [3.965, 6.461, 23.095], [5.802, 8.018, 16.091], [9.216, 2.362, 23.518], [7.47, 5.207, 21.509], [0.512, 10.731, 19.286], [7.513, 4.056, 17.808], [5.847, 5.767, 10.95], [0.634, 9.391, 17.795], [7.579, 6.747, 14.937], [4.049, 6.926, 15.018], [0.46, 5.469, 15.789], [3.986, 3.866, 18.031], [7.497, 6.767, 17.769], [6.426, 1.804, 13.76], [4.65, 9.37, 13.936], [3.683, 6.152, 10.516], [10.594, 9.993, 15.297], [6.817, 3.961, 12.413], [3.972, 2.905, 14.51], [5.403, 5.132, 14.078], [6.133, 10.441, 15.742], [7.868, 0.5, 11.993]]}, "run_times": ["melt and quench of 2 cells with the learned potential PET-MAD, 64 runs (160 atoms): 2,636 to 7,212 s each on 4 vCPUs (AMD EPYC, Intel Xeon).", "r²SCAN relaxation, 127 runs (160 atoms): 93 to 1,221 s each on 16 vCPUs (AMD EPYC, Intel Xeon).", "HSE06 single point, 4 runs (160 atoms): 686 to 1,504 s each on 16 vCPUs (AMD EPYC, Intel Xeon)."]}